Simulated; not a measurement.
{"series": "dissociative adsorption, as the face changes (reaction: B(C₂H₅)₃(g) → B(C₂H₅)₂* + C₂H₅*; crystal: GaN; cover of the other sites: none)", "what_changes": "the face", "about": "These values are gathered from the members' own records, and the series may have further members that aren't given here. A pair of members is compared in the methods that have both. The methods disagree on it if two put it in opposite orders, each by more than any stated margin, and it's otherwise too close to tell if one is within that margin. Signs are counted likewise. A percentage is null where the mean size is within the margin. Agreement between methods doesn't show that they're right.", "quantities": [{"quantity": "the barrier from the lowest earlier minimum on the surface to the saddle, in eV", "methods_and_checks": ["Plane-wave PAW DFT on slabs in the DFT code, with no zero-point terms. A learned potential proposed the structures, r²SCAN+rVV10 converged them, and any other method is a single point on those. This sort of step missed our check against measurements. Against 3 measured activation energies of hydrides' and HCl's sticking on Si(001) and Ge(001), with zero-point terms added and the lowest of our mechanisms for each, r²SCAN+rVV10 was off by 0.33 eV on average (98% of their mean size), and too low in each. On the same structures the error was 0.26 eV (77%) in HSE06-D3(BJ), 0.21 eV (62%) in rev-vdW-DF2, 0.19 eV (57%) in RPBE. An apparent activation energy of sticking is only a rough measure of the saddle's energy from the gas. RPBE has no dispersion term, so can put a state that dispersion binds, as it does a large adsorbed molecule, far too high. The methods' agreement is therefore also counted without it."], "members": [{"member": "(000-1)-2×2 with metal adatoms, at an adatom and the nearest rest atom (bare Ga and bare N)", "r²SCAN+rVV10": 0.39, "HSE06-D3(BJ)": 0.29, "rev-vdW-DF2": 0.44, "RPBE": 0.35}, {"member": "(0001)-2×2 with metal adatoms, at an adatom and the nearest rest atom (bare Ga and bare Ga)", "note": "Its own record lists a doubt. In its lowest product a bond of the surface's own has opened. Its reaction energy is for the product in which B(C₂H₅)₂ goes to the Ga rest atom and C₂H₅ to the Ga adatom, and its other values are for a path on which B(C₂H₅)₂ goes to the Ga adatom and C₂H₅ to the Ga rest atom.", "r²SCAN+rVV10": 0.71, "HSE06-D3(BJ)": 0.73, "rev-vdW-DF2": 0.72, "RPBE": 0.8, "ωB97M-V": 0.78}, {"member": "(10-10), at two bonded surface atoms (bare Ga and bare N)", "note": "A path with no barrier was found."}], "agreement": {"margin": 0.03, "all methods but RPBE": {"on_each_member's_sign": {"agree": 2, "disagree": 0}, "on_each_pair's_order": {"agree": 1, "disagree": 0}}, "all methods": {"on_each_member's_sign": {"agree": 2, "disagree": 0}, "on_each_pair's_order": {"agree": 1, "disagree": 0}}, "HSE06-D3(BJ) against r²SCAN+rVV10": {"on_each_member's_sign": {"agree": 2, "disagree": 0}, "on_each_pair's_order": {"agree": 1, "disagree": 0}, "mean_difference": -0.04, "mean_absolute_difference_as_percent_of_the_mean_size": 10.9, "mean_absolute_difference_in_changes_between_members_as_percent_of_their_mean_size": 37.5}, "rev-vdW-DF2 against r²SCAN+rVV10": {"on_each_member's_sign": {"agree": 2, "disagree": 0}, "on_each_pair's_order": {"agree": 1, "disagree": 0}, "mean_difference": 0.03, "mean_absolute_difference_as_percent_of_the_mean_size": 5.5, "mean_absolute_difference_in_changes_between_members_as_percent_of_their_mean_size": 12.5}, "RPBE against r²SCAN+rVV10": {"on_each_member's_sign": {"agree": 2, "disagree": 0}, "on_each_pair's_order": {"agree": 1, "disagree": 0}, "mean_difference": 0.025, "mean_absolute_difference_as_percent_of_the_mean_size": 11.8, "mean_absolute_difference_in_changes_between_members_as_percent_of_their_mean_size": 40.6}}}, {"quantity": "the largest rise on the whole way from the reactants to the products, any desorption included, in eV", "methods_and_checks": ["Plane-wave PAW DFT on slabs in the DFT code, with no zero-point terms. A learned potential proposed the structures, r²SCAN+rVV10 converged them, and any other method is a single point on those. This sort of step missed our check against measurements. Against 3 measured activation energies of hydrides' and HCl's sticking on Si(001) and Ge(001), with zero-point terms added and the lowest of our mechanisms for each, r²SCAN+rVV10 was off by 0.33 eV on average (98% of their mean size), and too low in each. On the same structures the error was 0.26 eV (77%) in HSE06-D3(BJ), 0.21 eV (62%) in rev-vdW-DF2, 0.19 eV (57%) in RPBE. An apparent activation energy of sticking is only a rough measure of the saddle's energy from the gas. RPBE has no dispersion term, so can put a state that dispersion binds, as it does a large adsorbed molecule, far too high. The methods' agreement is therefore also counted without it."], "members": [{"member": "(000-1)-2×2 with metal adatoms, at an adatom and the nearest rest atom (bare Ga and bare N)", "r²SCAN+rVV10": 0.39, "HSE06-D3(BJ)": 0.29, "rev-vdW-DF2": 0.44, "RPBE": 1.03}, {"member": "(0001)-2×2 with metal adatoms, at an adatom and the nearest rest atom (bare Ga and bare Ga)", "note": "Its own record lists a doubt. In its lowest product a bond of the surface's own has opened. Its reaction energy is for the product in which B(C₂H₅)₂ goes to the Ga rest atom and C₂H₅ to the Ga adatom, and its other values are for a path on which B(C₂H₅)₂ goes to the Ga adatom and C₂H₅ to the Ga rest atom.", "r²SCAN+rVV10": 0.71, "HSE06-D3(BJ)": 0.73, "rev-vdW-DF2": 0.72, "RPBE": 1.62, "ωB97M-V": 0.78}, {"member": "(10-10), at two bonded surface atoms (bare Ga and bare N)", "note": "A path with no barrier was found. The rise from the adsorbed complex is unknown."}], "agreement": {"margin": 0.03, "all methods but RPBE": {"on_each_member's_sign": {"agree": 2, "disagree": 0}, "on_each_pair's_order": {"agree": 1, "disagree": 0}}, "all methods": {"on_each_member's_sign": {"agree": 2, "disagree": 0}, "on_each_pair's_order": {"agree": 1, "disagree": 0}}, "HSE06-D3(BJ) against r²SCAN+rVV10": {"on_each_member's_sign": {"agree": 2, "disagree": 0}, "on_each_pair's_order": {"agree": 1, "disagree": 0}, "mean_difference": -0.04, "mean_absolute_difference_as_percent_of_the_mean_size": 10.9, "mean_absolute_difference_in_changes_between_members_as_percent_of_their_mean_size": 37.5}, "rev-vdW-DF2 against r²SCAN+rVV10": {"on_each_member's_sign": {"agree": 2, "disagree": 0}, "on_each_pair's_order": {"agree": 1, "disagree": 0}, "mean_difference": 0.03, "mean_absolute_difference_as_percent_of_the_mean_size": 5.5, "mean_absolute_difference_in_changes_between_members_as_percent_of_their_mean_size": 12.5}, "RPBE against r²SCAN+rVV10": {"on_each_member's_sign": {"agree": 2, "disagree": 0}, "on_each_pair's_order": {"agree": 1, "disagree": 0}, "mean_difference": 0.775, "mean_absolute_difference_as_percent_of_the_mean_size": 140.9, "mean_absolute_difference_in_changes_between_members_as_percent_of_their_mean_size": 84.4}}}, {"quantity": "the saddle's energy from the gas, in eV", "methods_and_checks": ["Plane-wave PAW DFT on slabs in the DFT code, with no zero-point terms. A learned potential proposed the structures, r²SCAN+rVV10 converged them, and any other method is a single point on those. This sort of step missed our check against measurements. Against 3 measured activation energies of hydrides' and HCl's sticking on Si(001) and Ge(001), with zero-point terms added and the lowest of our mechanisms for each, r²SCAN+rVV10 was off by 0.33 eV on average (98% of their mean size), and too low in each. On the same structures the error was 0.26 eV (77%) in HSE06-D3(BJ), 0.21 eV (62%) in rev-vdW-DF2, 0.19 eV (57%) in RPBE. An apparent activation energy of sticking is only a rough measure of the saddle's energy from the gas. RPBE has no dispersion term, so can put a state that dispersion binds, as it does a large adsorbed molecule, far too high. The methods' agreement is therefore also counted without it."], "members": [{"member": "(000-1)-2×2 with metal adatoms, at an adatom and the nearest rest atom (bare Ga and bare N)", "r²SCAN+rVV10": -0.73, "HSE06-D3(BJ)": -0.99, "rev-vdW-DF2": -0.49, "RPBE": 1.03}, {"member": "(0001)-2×2 with metal adatoms, at an adatom and the nearest rest atom (bare Ga and bare Ga)", "note": "Its own record lists a doubt. In its lowest product a bond of the surface's own has opened. Its reaction energy is for the product in which B(C₂H₅)₂ goes to the Ga rest atom and C₂H₅ to the Ga adatom, and its other values are for a path on which B(C₂H₅)₂ goes to the Ga adatom and C₂H₅ to the Ga rest atom.", "r²SCAN+rVV10": -0.21, "HSE06-D3(BJ)": -0.41, "rev-vdW-DF2": 0.09, "RPBE": 1.62, "ωB97M-V": -0.25}, {"member": "(10-10), at two bonded surface atoms (bare Ga and bare N)", "note": "A path with no barrier was found."}], "agreement": {"margin": 0.03, "all methods but RPBE": {"on_each_member's_sign": {"agree": 1, "disagree": 1}, "on_each_pair's_order": {"agree": 1, "disagree": 0}}, "all methods": {"on_each_member's_sign": {"agree": 0, "disagree": 2}, "on_each_pair's_order": {"agree": 1, "disagree": 0}}, "HSE06-D3(BJ) against r²SCAN+rVV10": {"on_each_member's_sign": {"agree": 2, "disagree": 0}, "on_each_pair's_order": {"agree": 1, "disagree": 0}, "mean_difference": -0.23, "mean_absolute_difference_as_percent_of_the_mean_size": 48.9, "mean_absolute_difference_in_changes_between_members_as_percent_of_their_mean_size": 11.5}, "rev-vdW-DF2 against r²SCAN+rVV10": {"on_each_member's_sign": {"agree": 1, "disagree": 1}, "on_each_pair's_order": {"agree": 1, "disagree": 0}, "mean_difference": 0.27, "mean_absolute_difference_as_percent_of_the_mean_size": 57.4, "mean_absolute_difference_in_changes_between_members_as_percent_of_their_mean_size": 11.5}, "RPBE against r²SCAN+rVV10": {"on_each_member's_sign": {"agree": 0, "disagree": 2}, "on_each_pair's_order": {"agree": 1, "disagree": 0}, "mean_difference": 1.79, "mean_absolute_difference_as_percent_of_the_mean_size": 381.9, "mean_absolute_difference_in_changes_between_members_as_percent_of_their_mean_size": 13.5}}}, {"quantity": "the adsorption energy, in eV", "methods_and_checks": ["Plane-wave PAW DFT on slabs in the DFT code, with no zero-point terms. A learned potential proposed the structures, r²SCAN+rVV10 converged them, and any other method is a single point on those. This sort of step missed our check against measurements. Against 3 measured activation energies of hydrides' and HCl's sticking on Si(001) and Ge(001), with zero-point terms added and the lowest of our mechanisms for each, r²SCAN+rVV10 was off by 0.33 eV on average (98% of their mean size), and too low in each. On the same structures the error was 0.26 eV (77%) in HSE06-D3(BJ), 0.21 eV (62%) in rev-vdW-DF2, 0.19 eV (57%) in RPBE. An apparent activation energy of sticking is only a rough measure of the saddle's energy from the gas. RPBE has no dispersion term, so can put a state that dispersion binds, as it does a large adsorbed molecule, far too high. The methods' agreement is therefore also counted without it."], "members": [{"member": "(000-1)-2×2 with metal adatoms, at an adatom and the nearest rest atom (bare Ga and bare N)", "r²SCAN+rVV10": -1.12, "HSE06-D3(BJ)": -1.29, "rev-vdW-DF2": -0.93, "RPBE": 0.68}, {"member": "(0001)-2×2 with metal adatoms, at an adatom and the nearest rest atom (bare Ga and bare Ga)", "note": "Its own record lists a doubt. In its lowest product a bond of the surface's own has opened. Its reaction energy is for the product in which B(C₂H₅)₂ goes to the Ga rest atom and C₂H₅ to the Ga adatom, and its other values are for a path on which B(C₂H₅)₂ goes to the Ga adatom and C₂H₅ to the Ga rest atom.", "r²SCAN+rVV10": -0.91, "HSE06-D3(BJ)": -1.14, "rev-vdW-DF2": -0.63, "RPBE": 0.82, "ωB97M-V": -1.03}, {"member": "(10-10), at two bonded surface atoms (bare Ga and bare N)", "r²SCAN+rVV10": -1.64, "HSE06-D3(BJ)": -1.78, "rev-vdW-DF2": -1.42, "RPBE": 0.24, "ωB97M-V": -1.68}], "agreement": {"margin": 0.03, "all methods but RPBE": {"on_each_member's_sign": {"agree": 3, "disagree": 0}, "on_each_pair's_order": {"agree": 3, "disagree": 0}}, "all methods": {"on_each_member's_sign": {"agree": 0, "disagree": 3}, "on_each_pair's_order": {"agree": 3, "disagree": 0}}, "HSE06-D3(BJ) against r²SCAN+rVV10": {"on_each_member's_sign": {"agree": 3, "disagree": 0}, "on_each_pair's_order": {"agree": 3, "disagree": 0}, "mean_difference": -0.18, "mean_absolute_difference_as_percent_of_the_mean_size": 14.7, "mean_absolute_difference_in_changes_between_members_as_percent_of_their_mean_size": 12.3}, "rev-vdW-DF2 against r²SCAN+rVV10": {"on_each_member's_sign": {"agree": 3, "disagree": 0}, "on_each_pair's_order": {"agree": 3, "disagree": 0}, "mean_difference": 0.23, "mean_absolute_difference_as_percent_of_the_mean_size": 18.8, "mean_absolute_difference_in_changes_between_members_as_percent_of_their_mean_size": 12.3}, "ωB97M-V against r²SCAN+rVV10": {"on_each_member's_sign": {"agree": 2, "disagree": 0}, "on_each_pair's_order": {"agree": 1, "disagree": 0}, "mean_difference": -0.08, "mean_absolute_difference_as_percent_of_the_mean_size": 6.3, "mean_absolute_difference_in_changes_between_members_as_percent_of_their_mean_size": 11.0}, "RPBE against r²SCAN+rVV10": {"on_each_member's_sign": {"agree": 0, "disagree": 3}, "on_each_pair's_order": {"agree": 3, "disagree": 0}, "mean_difference": 1.8, "mean_absolute_difference_as_percent_of_the_mean_size": 147.4, "mean_absolute_difference_in_changes_between_members_as_percent_of_their_mean_size": 20.5}}}, {"quantity": "the reaction energy, in eV", "methods_and_checks": ["Plane-wave PAW DFT on slabs in the DFT code, with no zero-point terms. A learned potential proposed the structures, r²SCAN+rVV10 converged them, and any other method is a single point on those. This sort of step missed our check against measurements. Against 3 measured activation energies of hydrides' and HCl's sticking on Si(001) and Ge(001), with zero-point terms added and the lowest of our mechanisms for each, r²SCAN+rVV10 was off by 0.33 eV on average (98% of their mean size), and too low in each. On the same structures the error was 0.26 eV (77%) in HSE06-D3(BJ), 0.21 eV (62%) in rev-vdW-DF2, 0.19 eV (57%) in RPBE. An apparent activation energy of sticking is only a rough measure of the saddle's energy from the gas. RPBE has no dispersion term, so can put a state that dispersion binds, as it does a large adsorbed molecule, far too high. The methods' agreement is therefore also counted without it."], "members": [{"member": "(000-1)-2×2 with metal adatoms, at an adatom and the nearest rest atom (bare Ga and bare N)", "r²SCAN+rVV10": -3.32, "HSE06-D3(BJ)": -3.66, "rev-vdW-DF2": -2.96, "RPBE": -1.65}, {"member": "(0001)-2×2 with metal adatoms, at an adatom and the nearest rest atom (bare Ga and bare Ga)", "note": "Its own record lists a doubt. In its lowest product a bond of the surface's own has opened. Its reaction energy is for the product in which B(C₂H₅)₂ goes to the Ga rest atom and C₂H₅ to the Ga adatom, and its other values are for a path on which B(C₂H₅)₂ goes to the Ga adatom and C₂H₅ to the Ga rest atom.", "r²SCAN+rVV10": -0.79, "HSE06-D3(BJ)": -0.98, "rev-vdW-DF2": -0.55, "RPBE": 0.61, "ωB97M-V": -1.02}, {"member": "(10-10), at two bonded surface atoms (bare Ga and bare N)", "r²SCAN+rVV10": -2.73, "HSE06-D3(BJ)": -2.9, "rev-vdW-DF2": -2.46, "RPBE": -0.93, "ωB97M-V": -2.93}], "agreement": {"margin": 0.03, "all methods but RPBE": {"on_each_member's_sign": {"agree": 3, "disagree": 0}, "on_each_pair's_order": {"agree": 3, "disagree": 0}}, "all methods": {"on_each_member's_sign": {"agree": 2, "disagree": 1}, "on_each_pair's_order": {"agree": 3, "disagree": 0}}, "HSE06-D3(BJ) against r²SCAN+rVV10": {"on_each_member's_sign": {"agree": 3, "disagree": 0}, "on_each_pair's_order": {"agree": 3, "disagree": 0}, "mean_difference": -0.233, "mean_absolute_difference_as_percent_of_the_mean_size": 10.2, "mean_absolute_difference_in_changes_between_members_as_percent_of_their_mean_size": 6.7}, "rev-vdW-DF2 against r²SCAN+rVV10": {"on_each_member's_sign": {"agree": 3, "disagree": 0}, "on_each_pair's_order": {"agree": 3, "disagree": 0}, "mean_difference": 0.29, "mean_absolute_difference_as_percent_of_the_mean_size": 12.7, "mean_absolute_difference_in_changes_between_members_as_percent_of_their_mean_size": 4.7}, "ωB97M-V against r²SCAN+rVV10": {"on_each_member's_sign": {"agree": 2, "disagree": 0}, "on_each_pair's_order": {"agree": 1, "disagree": 0}, "mean_difference": -0.215, "mean_absolute_difference_as_percent_of_the_mean_size": 12.2, "mean_absolute_difference_in_changes_between_members_as_percent_of_their_mean_size": 1.5}, "RPBE against r²SCAN+rVV10": {"on_each_member's_sign": {"agree": 2, "disagree": 1}, "on_each_pair's_order": {"agree": 3, "disagree": 0}, "mean_difference": 1.62, "mean_absolute_difference_as_percent_of_the_mean_size": 71.2, "mean_absolute_difference_in_changes_between_members_as_percent_of_their_mean_size": 15.8}}}]}